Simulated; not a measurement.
{"formula": "LaY4P5", "space_group": "Immm", "property": "relaxed structure and formation energy", "method": {"name": "r²SCAN", "program": "dft", "known_error": "On compounds other than oxides and halides in our tests, it missed measured formation enthalpies by 0.06 eV per atom and volumes by 1.6% on average. Its competing phases and elements may have used any of our builds. Put on one zero, their energies agreed within 0.13 meV per atom in nine of ten, but about one magnetic run in fifty ended in another state."}, "notes": ["A learned potential took the relaxation's first steps, and DFT finished it. No distortion of lower symmetry was looked for, except any that an order of spins or orbitals brings, so the crystal may be unstable against one.", "The hull is built from a list of measured and predicted phases of these elements, in the same method. Most of those were relaxed by a learned potential and then loosely by DFT, which in a few left the potential's cell as it was.", "In our tests the cohesive energies of 22 transition metals missed by 0.4 eV per atom on average, and a compound carries its elements' errors in proportion.", "The states at the Fermi level are averaged over about 0.1 eV.", "A label such as Y1 counts that element's sites, in the structure's order.", "Our list of phases has no other structure of this formula, so none was compared."], "structure": {"cell": {"a": 4.07, "b": 5.774, "c": 20.389}, "sites": [["La", "2a", 0, 0, 0], ["Y", "4i", 0, 0, 0.2024], ["Y", "4i", 0, 0, 0.3982], ["P", "2d", 0.5, 0, 0.5], ["P", "4j", 0.5, 0, 0.1055], ["P", "4j", 0.5, 0, 0.3004]], "relaxed_in": "r²SCAN", "before_relaxation": {"source": "a calculated one from the Alexandria database", "space_group": "Immm", "cell": {"a": 4.066, "b": 5.76, "c": 20.344}, "sites": [["La", "2a", 0, 0, 0], ["Y", "4i", 0, 0, 0.2024], ["Y", "4i", 0, 0, 0.3983], ["P", "2d", 0.5, 0, 0.5], ["P", "4j", 0.5, 0, 0.1052], ["P", "4j", 0.5, 0, 0.3004]]}}, "values": {"formation_energy_eV_per_atom": -1.841, "energy_above_hull_meV_per_atom": 21, "cohesive_energy_eV_per_atom": 5.57, "band_gap_eV": 0.0, "states_at_fermi_level_per_eV_per_atom": 0.07, "unenhanced_sommerfeld_coefficient_mJ_per_K2_per_mol_of_atoms": 0.15, "density_g_per_cm3": 4.5, "volume_Å3_per_atom": 23.96, "magnetic_order": "none", "dimensions_of_bonding": 3, "is_polar": false, "nearest_neighbours_Å": {"Y–P": 2.84, "La–P": 2.89}, "neighbours": {"La": "6 P (2 at 2.89 and 4 at 2.96 Å) [LaP₆ octahedron, angles 87 to 93°]", "Y1": "6 P (2 at 2.84, 2 at 2.85 and 2 at 2.89 Å) [YP₆ octahedron]", "Y2": "6 P (2 at 2.85, 2 at 2.89 and 2 at 2.91 Å) [YP₆ octahedron]", "P1": "2 La at 2.89 Å and 4 Y at 2.91 Å", "P2": "4 Y (2 at 2.84 and 2 at 2.89 Å) and 2 La at 2.96 Å", "P3": "6 Y (4 at 2.85 and 2 at 2.89 Å)"}, "shortest_distances_of_other_pairs_Å": {"Y–Y": 3.99}, "lowest_mixture_of_other_formulas": [{"formula": "YP", "space_group": "Fm-3m", "share_of_atoms": 0.8, "formation_energy_eV_per_atom": -1.872, "structure_is_from": "the Materials Project"}, {"formula": "LaP", "space_group": "Fm-3m", "share_of_atoms": 0.2, "formation_energy_eV_per_atom": -1.823, "structure_is_from": "the Materials Project"}], "energy_above_that_mixture_meV_per_atom": 21}, "notes_on_the_results": {"notes": ["Through its 6 P, La shares edges with 2 La and 10 Y, and corners with 2 La (La–P–La 180°) and 4 Y. Through its 6 P, Y1 shares edges with 1 La and 11 Y, and corners with 2 La and 4 Y (Y–P–Y 178 to 180°). Through its 6 P, Y2 shares edges with 4 La and 8 Y, and corners with 6 Y (Y–P–Y 177 to 180°).", "The formation energy is relative to double hcp La, hcp Y (ferromagnetic in r²SCAN, unlike the real metal; the moments lower that metal by about 40 meV per Y atom) and black P (measured enthalpies usually start from red P or else from white P, which lies higher).", "No lower state came from starting with parallel spins.", "It has no gap, as the valence and conduction bands overlap, by at least 0.35 eV."]}, "run_times": {"relaxation_and_ground_state": ["The learned potential PET-MAD, first guess at the structure, which DFT may not use (10 atoms): 14 s on 4 vCPUs (AMD EPYC).", "r²SCAN single point, 5 runs (10 atoms): from 11 s (40 k-points, spin-polarised) to 21 s (392 k-points) on 4 vCPUs (AMD EPYC), summing to 78 s.", "r²SCAN relaxation (10 atoms, 160 k-points, 4 steps): 8 s on 16 vCPUs (AMD EPYC).", "r²SCAN single point with band energies, 2 runs (10 atoms, 240 k-points): 12 s (bands at 176 k-points) and 15 s (bands at 535 k-points) on 16 vCPUs (AMD EPYC).", "r²SCAN single point with band energies (10 atoms, 240 k-points, bands at 31 k-points): 17 s on 4 vCPUs (AMD EPYC).", "Together these used 17 vCPU-minutes."]}}